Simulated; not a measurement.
{"property": "how strain changes a point defect's energies", "host": "fcc Cu", "formula": "Cu", "defect": "Ni on a site of Cu", "symbol": "Ni_Cu", "method": "Plane-wave PAW DFT, in a supercell of 108 sites with 6×6×6 k-points, Methfessel–Paxton smearing of 0.2 eV and the defect's own symmetry, at 0 K and without vibrations, dispersion or spin–orbit coupling. It started on that site and was rattled and relaxed, and no other site was searched. PBEsol relaxed the atoms to 0.005 eV/Å without strain, and to 0.01 at each strain of the series. r²SCAN and RPBE each moved the atoms again, without strain. Each method has its own lattice and elastic constants, and its cutoff's middle is 390 eV in PBEsol, 570 eV in r²SCAN and 390 eV in RPBE. Each relaxed cell was searched for lower electronic states of that symmetry. A strained one starts from the unstrained structure and magnetic order, so another form may come lower under strain. Dipoles come from the stress less the perfect supercell's, averaged over the defect's own symmetry.", "known_error": "On about 4×4×4 k-points the main method (PBEsol, or RPBE in Fe, Co and Ni) missed 63 measured volumes of solutes and vacancies in elemental metals by just over 25% of their mean size on average, with every clear sign right, which narrowly fails a mark that was set beforehand. It was worst in iron and for both vacancies that were checked, whose contractions came out about twice the measured ones. No compound was checked. The series' departures from straight lines depend on the k-mesh, and are unsure.", "definitions": "Strain and stress are positive in tension. The conventional cell's a lies along x and its b in the plane of x and y, and tensors are listed as xx, yy, zz, yz, xz and xy. The elastic dipole is minus the formation energy's slope in the strain, with the atoms' chemical potentials fixed. The relaxation volume is that energy's slope in the pressure, where 1 Å³ is 6.24 meV/GPa. It's the crystal's change of volume at a fixed number of sites. An atom's listed neighbours are only its nearest, and may leave out bonds that are over about a tenth longer. Under biaxial strain the crystal is a film on the named plane with a free face, and under uniaxial stress a bar along the named direction with free sides, both by linear elasticity.", "notes": [], "host_crystal": {"space_group": "Fm-3m", "a_b_c_Å": {"PBEsol": [3.563, 3.563, 3.563], "r²SCAN": [3.576, 3.576, 3.576], "RPBE": [3.673, 3.673, 3.673]}, "volume_per_atom_Å3": {"PBEsol": 11.31, "r²SCAN": 11.43, "RPBE": 12.39}, "bulk_modulus_GPa": {"PBEsol": 168, "r²SCAN": 162, "RPBE": 124}, "elastic_constants_in_PBEsol_GPa": {"C11": 210, "C12": 148, "C44": 93}}, "structure_in_PBEsol": {"point_group_within_0.04_Å": "m-3m", "in_words": "One Ni has 12 Cu at 2.51 Å, and lies on a site of Cu, which in the perfect crystal has 12 neighbours at a mean 2.52 Å.", "nearest_atoms_Å": ["Ni 0.00 0.00 0.00", "Cu 1.77 1.77 0.00", "Cu 1.77 0.00 1.77", "Cu 1.77 0.00 -1.77", "Cu -1.77 1.77 0.00", "Cu -1.77 -1.77 0.00", "Cu 0.00 -1.77 -1.77", "Cu -1.77 0.00 1.77", "Cu 0.00 1.77 1.77", "Cu 0.00 -1.77 1.77", "Cu 1.77 -1.77 0.00", "Cu -1.77 0.00 -1.77", "Cu 0.00 1.77 -1.77"]}, "Bader_charges_and_volumes_in_PBEsol": "Ni -0.07 e and 11.4 Å³", "elastic_dipole_eV": {"PBEsol": [-1.3, -1.3, -1.3, 0.0, 0.0, 0.0], "r²SCAN": [-1.3, -1.3, -1.3, 0.0, 0.0, 0.0], "RPBE": [-1.2, -1.2, -1.2, 0.0, 0.0, 0.0]}, "relaxation_volume_Å3": {"PBEsol": -1.2, "r²SCAN": -1.3, "RPBE": -1.6}, "slopes_of_the_formation_energy": {"meV_per_%_of_biaxial_strain": {"(1 1 1)": {"PBEsol": 17, "r²SCAN": 17, "RPBE": 16}}, "meV_per_%_of_strain_under_uniaxial_stress": {"[1 0 0]": {"PBEsol": 2, "r²SCAN": 2, "RPBE": 2}}}, "agreement_of_the_methods": "Each of the defect's volumes and slopes has 3 methods. Of the 2 that aren't close to zero, they agree on every sign, and their range is a median 15% of the largest size.", "series_in_PBEsol": {"hydrostatic_pressure": {"volume_change_%": [-1.5, 0.0, 1.5], "pressure_GPa": [2.62, 0.0, -2.42], "defect": {"change_in_formation_energy_meV": [-20, 0, 19], "mean_distance_from_Ni_to_its_12_nearest_Cu_Å": [2.495, 2.507, 2.52]}}, "biaxial_strain_on_(1 1 1)": {"strain_%": [-2.0, -1.0, 0.0, 1.0, 2.0], "stress_GPa": [-7.39, -3.45, 0.0, 3.0, 5.59], "volume_change_per_unit_strain": 1.28, "defect": {"change_in_formation_energy_meV": [-29, -15, 0, 19, 39], "mean_distance_from_Ni_to_its_12_nearest_Cu_Å": [2.487, 2.497, 2.507, 2.518, 2.527]}}, "uniaxial_stress_along_[1 0 0]": {"strain_%": [-1.0, 0.0, 1.0], "stress_GPa": [-0.84, 0.0, 0.92], "volume_change_per_unit_strain": 0.17, "defect": {"change_in_formation_energy_meV": [-1, 0, 3], "mean_distance_from_Ni_to_its_12_nearest_Cu_Å": [2.506, 2.507, 2.509]}}}, "run_times": ["PBEsol relaxation, in the DFT code (108 atoms): 52 s on 16 vCPUs (AMD EPYC).", "PBEsol relaxation and search for lower states of the perfect supercell, in the DFT code (108 atoms): 97 s on 16 vCPUs (AMD EPYC).", "PBEsol relaxation and search for lower states, in the DFT code (108 atoms): 175 s on 16 vCPUs (AMD EPYC).", "PBEsol relaxations and searches for lower states under strain of the perfect supercell, in the DFT code, 3 runs (108 atoms): 188 to 778 s each on 16 vCPUs (AMD EPYC).", "PBEsol relaxations and searches for lower states under strain, in the DFT code, 3 runs (108 atoms): 484 to 1,270 s each on 16 vCPUs (AMD EPYC).", "r²SCAN relaxation and search for lower states of the perfect supercell, in the DFT code (108 atoms): 183 s on 16 vCPUs (AMD EPYC).", "r²SCAN relaxation and search for lower states, in the DFT code (108 atoms): 394 s on 16 vCPUs (AMD EPYC).", "RPBE relaxation and search for lower states of the perfect supercell, in the DFT code (108 atoms): 114 s on 16 vCPUs (AMD EPYC).", "RPBE relaxation and search for lower states, in the DFT code (108 atoms): 165 s on 16 vCPUs (AMD EPYC)."]}